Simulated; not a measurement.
{"formula": "BaLa2FeS5", "space_group": "I4/mcm", "property": "surface energy and band edges", "of": {"face": "(1 0 1)", "termination": "half a plane of S, with La at 1.17 Å beneath it as cut"}, "method": {"name": "r²SCAN on a slab", "program": "dft", "known_error": "Magnets with a gap are untested, and on ten faces of other crystals ionisation energies were on average 0.8 eV too low in r²SCAN and 0.4 eV off in HSE06, and up to 1.7 and 1.1 too low."}, "notes": ["Those differ slightly, which adds to the error of any difference between the runs, and can by itself fail a check.", "The slab was started in the crystal's magnetic order, and no other was tried at the face.", "The band edges given are the crystal's own.", "The surface stress is rough: in our test on one face of a metal, it went from 0.8 to 1.9 N/m with the mesh and the thickness.", "The moments are sizes, for each element's outermost atoms, however deep those lie. Each is within a sphere whose radius is about 0.4 of its atom's shortest bond, so a change in that bond at the face changes the value by that alone.", "The cut leaves half of one plane on each side, and a face that ends in a whole plane can have very different values.", "The cut breaks 12.7 La–S (2.83 to 3.11 Å), 7.9 Ba–S (3.38 to 3.41 Å) and 1.6 La–La (3.68 Å) bonds per nm², for the two new faces together.", "The La–La pairs were taken for bonds by their distances alone. Here those atoms are at most weakly bonded to each other, so those pairs are better read as contacts.", "The slab's atoms weren't shaken in DFT, so any distortion that orders the orbitals at the face may have been missed. In our tests with a U on six faces whose ions have a choice of orbitals, shaking lowered two surface energies, by 12 and 23%.", "The slab is bare and stoichiometric. A learned potential (PET-OMat) chose its cut and starting positions, from which r²SCAN relaxed it, with its middle held. A reconstruction may have been missed.", "The remaining notes are on the crystal's structure and ground state.", "r²SCAN can choose the wrong magnetic order, or give one to a crystal that really has none."], "caution": "Some of these results are doubtful; see the notes after them.", "structure": {"cell": {"a": 8.013, "c": 13.512}, "sites": [["Ba", "4a", 0, 0, 0.25], ["La", "8h", 0.1625, 0.6625, 0], ["Fe", "4b", 0, 0.5, 0.25], ["S", "4c", 0, 0, 0], ["S", "16l", 0.1487, 0.6487, 0.3624]], "relaxed_in": "r²SCAN", "starting_structure": "a calculated one from the Materials Project", "slab": {"atoms": 108, "thickness_A": 20.7, "surface_cell": {"a": 8.82, "b": 14.36, "gamma": 96.1}}}, "values": {"surface_energy_J_per_m2": 0.75, "ionisation_energy_eV": 4.25, "electron_affinity_eV": 4.03, "work_function_eV": 4.12, "gap_at_face_eV": 0.0, "tensile_surface_stress_averaged_over_directions_N_per_m": 0.3, "outer_atoms_move_out_from_slab_middle_A": {"S": -0.22}, "moment_within_spheres_of_topmost_atoms_μB": {"Fe": 3.35}, "their_moment_within_spheres_in_the_crystal_μB": {"Fe": 3.24}}, "ground_state": {"method": "r²SCAN", "program": "dft", "energy_above_hull_meV_per_atom": 1, "magnetic_order": "antiferromagnetic"}, "notes_on_the_results": {"notes": ["The slab has next to no gap. That may be because its faces have states of their own, but also because its d or f electrons have filled other orbitals than in the crystal, so all its values are doubtful.", "A calculation of the band edges in HSE06 failed.", "Another cut of this face gives 0.68 J/m².", "The remaining notes are on the crystal's structure and ground state.", "Calculated moments can open a gap as narrow as this crystal's in one that is really a metal, as r²SCAN's do in TaSe₂, though a real gap may also be wider."]}, "run_times": {"this_property": ["The learned potential PET-OMat, first guess at the structure, which DFT may not use (36 atoms): 11 s on 4 vCPUs (Intel Xeon).", "The learned potential PET-OMat, screening and relaxations of candidate slabs, 5 runs: from 7 s (at most 96 atoms) to 5.7 min (at most 200 atoms, 7 faces) on 16 vCPUs (AMD EPYC), summing to 12 min.", "r²SCAN relaxation in a fixed cell, 4 runs (spin-polarised, cell with vacuum): from 5.5 min (144 atoms, 4 k-points, 5 steps) to 27 min (216 atoms, 4 k-points, 6 steps) on 32 vCPUs, summing to 48 min.", "r²SCAN relaxation in a fixed cell, 5 runs (72 atoms, spin-polarised, cell with vacuum): from 3.0 min (6 k-points, 5 steps) to 6.5 min (15 k-points, 5 steps) on 16 vCPUs (AMD EPYC), summing to 23 min.", "r²SCAN single point, 5 runs (spin-polarised, cell with vacuum): from 5.2 min (144 atoms, 4 k-points) to 22 min (216 atoms, 4 k-points) on 32 vCPUs, summing to 52 min.", "r²SCAN single point, 9 runs (spin-polarised): from 49 s (36 atoms, 48 k-points) to 6.9 min (72 atoms, 28 k-points, cell with vacuum) on 16 vCPUs (AMD EPYC), summing to 32 min.", "r²SCAN single point with band energies, 4 runs (spin-polarised, cell with vacuum): from 8.2 min (108 atoms, 12 k-points, bands at 17 k-points) to 35 min (216 atoms, 4 k-points, bands at 10 k-points) on 32 vCPUs, summing to 71 min.", "r²SCAN single point with band energies, 2 runs (36 atoms, bands at 1 k-point, spin-polarised): 22 s (8 k-points) and 34 s (32 k-points) on 16 vCPUs (AMD EPYC).", "HSE06 single point with band energies (36 atoms, 8 k-points, bands at 2 k-points, spin-polarised): 2.8 min on 32 vCPUs (AMD EPYC).", "HSE06 single point, out of memory, 2 runs (72 atoms, 6 k-points, spin-polarised, cell with vacuum): 18 to 24 s each on 16 vCPUs (AMD EPYC).", "HSE06 single point, out of memory (72 atoms, 4 k-points, spin-polarised, cell with vacuum): 17 s on 32 vCPUs (AMD EPYC).", "HSE06 single point, with its SCF unconverged (72 atoms, 6 k-points, spin-polarised, cell with vacuum): 25 min on 32 vCPUs (Intel Xeon).", "r²SCAN relaxation in a fixed cell (108 atoms, 6 k-points, spin-polarised, cell with vacuum, 5 steps): 3.7 h on 16 vCPUs (AMD EPYC).", "Together these used 184 vCPU-hours.", "These runs were for 4 cuts of its faces together."]}}